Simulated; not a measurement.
{"formula": "Ba4SrMn2O9", "space_group": "P321", "property": "relaxed structure and formation energy", "method": {"name": "r²SCAN+U (U = 1.7 eV on Mn)", "program": "dft", "known_error": "On oxides and halides with a U in our tests, it missed measured formation enthalpies by 0.03 eV per atom and volumes by 1% on average. Its competing phases and elements may have used any of our builds. Put on one zero, their energies agreed within 0.13 meV per atom in nine of ten, but about one magnetic run in fifty ended in another state."}, "notes": ["A learned potential took the relaxation's first steps, and DFT finished it. No distortion of lower symmetry was looked for, except any that an order of spins or orbitals brings, so the crystal may be unstable against one.", "The hull is built from a list of measured and predicted phases of these elements, in the same method. Most of those were relaxed by a learned potential and then loosely by DFT, which in a few left the potential's cell as it was.", "The energies of the metals with a U, and of O₂, F₂ and Cl₂, each have a shift that is fitted to measured formation enthalpies.", "A label such as Ba1 counts that element's sites, in the structure's order.", "The formation energy is relative to bcc Ba, fcc Sr (ferromagnetic in r²SCAN, unlike the real metal; the moments lower that metal by about 8 meV per Sr atom), Mn's fitted energy and O₂'s fitted energy.", "Our list of phases has no other structure of this formula, so none was compared.", "In our tests on oxides, the gap in r²SCAN with a U missed measured ones by 0.5 eV on average, and was about as often too wide as too narrow.", "r²SCAN+U can choose the wrong magnetic order, or give one to a crystal that really has none."], "values": {"formation_energy_eV_per_atom": -2.723, "energy_above_hull_meV_per_atom": 0, "band_gap_eV": 2.87, "gap_is_direct": true, "least_direct_gap_eV": 2.87, "density_g_per_cm3": 5.93, "volume_Å3_per_atom": 15.58, "magnetic_order": "antiferromagnetic", "kind_of_order_is_decided_in_this_method": true, "net_moment_μB_per_formula_unit": 0.0, "dimensions_of_bonding": 3, "is_polar": false, "nearest_neighbours_Å": {"Mn–O": 1.88, "Sr–O": 2.44, "Ba–O": 2.72}, "neighbours": {"Ba1": "8 O at 2.76 to 2.82 Å", "Ba2": "10 O at 2.84 to 3.09 Å", "Ba3": "9 O at 2.72 to 2.93 Å", "Sr1 and Sr2": "6 O at 2.44 to 2.47 Å [distorted SrO₆ trigonal prism]", "Mn1, Mn2 and Mn3": "6 O at 1.88 to 1.99 Å [MnO₆ octahedron, angles 81 to 94°]", "O1 and O3": "2 Mn at 1.94 to 1.99 Å (82 to 83° apart) and 4 Ba at 2.73 to 2.86 Å", "O2, O4 and O5": "1 Mn at 1.88 to 1.93 Å, 1 Sr at 2.44 to 2.47 Å and 4 Ba at 2.72 to 3.09 Å"}, "shortest_distances_of_other_pairs_Å": {"Mn–Mn": 2.58, "Sr–Mn": 2.9, "Ba–Mn": 3.35, "Ba–Sr": 3.65, "Ba–Ba": 3.66}, "lowest_mixture_of_other_formulas": [{"formula": "Ba4Mn3O10", "space_group": "Cmce", "share_of_atoms": 0.708, "formation_energy_eV_per_atom": -2.608, "structure_is_from": "the Materials Project"}, {"formula": "BaO", "space_group": "Fm-3m", "share_of_atoms": 0.167, "formation_energy_eV_per_atom": -2.833, "structure_is_from": "the Materials Project"}, {"formula": "SrO", "space_group": "Fm-3m", "share_of_atoms": 0.125, "formation_energy_eV_per_atom": -3.05, "structure_is_from": "the Materials Project"}], "energy_above_that_mixture_meV_per_atom": -22}, "structure": {"cell": {"a": 10.116, "c": 8.438}, "sites": [["Ba", "3e", 0.3612, 0, 0], ["Ba", "3f", 0.3257, 0, 0.5], ["Ba", "6g", 0.0305, 0.6919, 0.7386], ["Sr", "1a", 0, 0, 0], ["Sr", "2d", "1/3", "2/3", 0.2474], ["Mn", "2c", 0, 0, 0.3472], ["Mn", "2d", "1/3", "2/3", 0.591], ["Mn", "2d", "1/3", "2/3", 0.9], ["O", "3f", 0.8567, 0, 0.5], ["O", "6g", 0.007, 0.1628, 0.2221], ["O", "6g", 0.1801, 0.5261, 0.7467], ["O", "6g", 0.1835, 0.6807, 0.0254], ["O", "6g", 0.1833, 0.6769, 0.4681]], "relaxed_in": "r²SCAN+U (U = 1.7 eV on Mn)", "before_relaxation": {"source": "a guess, made by putting other elements into another crystal's structure, and relaxing or resizing it with learned potentials", "space_group": "P321", "cell": {"a": 10.171, "c": 8.458}, "sites": [["Ba", "3e", 0.365, 0, 0], ["Ba", "3f", 0.3213, 0, 0.5], ["Ba", "6g", 0.0341, 0.6934, 0.7351], ["Sr", "1a", 0, 0, 0], ["Sr", "2d", "1/3", "2/3", 0.2485], ["Mn", "2c", 0, 0, 0.3478], ["Mn", "2d", "1/3", "2/3", 0.5918], ["Mn", "2d", "1/3", "2/3", 0.9], ["O", "3f", 0.857, 0, 0.5], ["O", "6g", 0.0044, 0.1616, 0.2253], ["O", "6g", 0.1801, 0.5261, 0.7466], ["O", "6g", 0.1833, 0.6795, 0.0231], ["O", "6g", 0.1852, 0.6804, 0.4706]]}}, "notes_on_the_results": {"notes": ["Through its 8 O, Ba1 shares faces with 4 Ba and 2 Mn, edges with 4 Ba and 3 Sr, and corners with 4 Ba and 4 Mn. Through its 10 O, Ba2 shares faces with 6 Ba and 4 Mn, edges with 2 Ba and 2 Sr, and corners with 6 Ba, 2 Sr and 2 Mn. Through its 9 O, Ba3 shares faces with 6 Ba and 3 Mn, edges with 2 Ba and 2 Sr, and corners with 4 Ba, 2 Sr and 3 Mn. Through its 6 O, each Sr shares faces with 2 Mn, edges with 9 Ba, and corners with 6 Ba. Through its 6 O, each Mn shares faces with 6 Ba, 1 Sr and 1 Mn, and corners with 6 Ba.", "The relaxed crystal is itself among the listed phases, one built by analogy with a form of NaBa₄Mn₂O₉.", "Occupations of the d shells' natural orbitals, out of 1 for each spin, with U = 1.7 eV on Mn: Mn1, majority 0.99 × 3, 0.50 × 2 and minority 0.33 × 2, 0.14, 0.13 × 2; Mn2, majority 0.99 × 3, 0.49 × 2 and minority 0.33 × 2, 0.14 × 3; Mn3, majority 0.99 × 3, 0.50 × 2 and minority 0.32 × 2, 0.14, 0.13 × 2.", "The band gap is direct, at Γ."]}, "run_times": {"relaxation_and_ground_state": ["The learned potential PET-OMat, first guess at the structure, which DFT may not use (48 atoms): 13 s on 4 vCPUs (AMD EPYC).", "r²SCAN+U single point, 51 runs (spin-polarised): from 13 s (48 atoms, 18 k-points, light settings) to 97 s (96 atoms, 24 k-points, light settings) on 16 vCPUs, summing to 37 min.", "r²SCAN+U relaxation, 4 runs (48 atoms, 18 k-points, spin-polarised): from 36 s to 47 s (both of those: 5 steps) on 16 vCPUs (AMD EPYC), summing to 2.8 min.", "r²SCAN+U single point (48 atoms, 18 k-points, light settings): 96 s on 4 vCPUs (AMD EPYC).", "r²SCAN+U single point (48 atoms, 18 k-points, light settings): 3.5 min on 16 vCPUs (AMD EPYC).", "r²SCAN+U single point with band energies, 2 runs (48 atoms, 80 k-points, spin-polarised): 68 s (bands at 4 k-points) and 1.9 min (bands at 26 k-points) on 16 vCPUs (AMD EPYC).", "Together these used 12 vCPU-hours."]}}